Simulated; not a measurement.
{"formula": "Y2MgPt4Ge3", "space_group": "P-4m2", "property": "electric field gradients and quadrupole couplings", "method": {"name": "r²SCAN", "program": "dft", "known_error": "These runs use's own PAW data, which differ from the ground state's."}, "notes": ["The gradients are for atoms at rest. Vzz is the tensor's principal value of largest size. A coupling is the size of eQVzz/h, for the isotope's tabulated quadrupole moment Q (Stone, IAEA, INDC(NDS)-0833, 2021). A site's number counts its element's sites in the structure's order.", "Spin–orbit coupling is left out, which can move the gradients at and beside Pt. In our tests it moved some heavy elements' by next to nothing, and Bi's in Bi₂Se₃ by over half."], "caution": "Some of these results are doubtful; see the notes after them.", "values": {"sites": {"Y": {"Vzz_1e21_V_per_m2": 4.37, "asymmetry": 0.55}, "Mg": {"Vzz_1e21_V_per_m2": -0.87, "asymmetry": 0.0, "isotope": "25Mg", "quadrupole_coupling_size_MHz": 4.18, "highest_NQR_line_MHz": 1.25}, "Pt1": {"Vzz_1e21_V_per_m2": -3.09, "asymmetry": 0.0, "Vzz_axis": "along c"}, "Pt2": {"Vzz_1e21_V_per_m2": -3.85, "asymmetry": 0.0, "Vzz_axis": "along c"}, "Pt3": {"Vzz_1e21_V_per_m2": 18.2, "asymmetry": 0.24, "Vzz_axis": "at right angles to c"}, "Ge1": {"Vzz_1e21_V_per_m2": 3.62, "asymmetry": 0.0, "isotope": "73Ge", "quadrupole_coupling_size_MHz": 17.2, "highest_NQR_line_MHz": 2.86}, "Ge2": {"Vzz_1e21_V_per_m2": -3.72, "asymmetry": 0.52, "isotope": "73Ge", "quadrupole_coupling_size_MHz": 17.6, "highest_NQR_line_MHz": 2.87}}}, "structure": {"cell": {"a": 4.114, "c": 10.944}, "sites": [["Y", "2g", 0, 0.5, 0.2578], ["Mg", "1a", 0, 0, 0], ["Pt", "1c", 0.5, 0.5, 0.5], ["Pt", "1d", 0, 0, 0.5], ["Pt", "2g", 0, 0.5, 0.8537], ["Ge", "1b", 0.5, 0.5, 0], ["Ge", "2g", 0, 0.5, 0.6344]], "relaxed_in": "r²SCAN", "starting_structure": "a calculated one from the Alexandria database"}, "ground_state": {"method": "r²SCAN", "program": "dft", "energy_above_hull_meV_per_atom": 57, "magnetic_order": "none"}, "notes_on_the_results": {"notes": ["At Pt1, a coarser mesh of k-points changes the gradient by 6%.", "By Löwdin's projections in the DFT code, Pt1's d orbitals hold 8.99 electrons, and dxy + dx²−y² − (dxz + dyz)/2 − dz² is −0.03, with z along the axis of Vzz; Pt2's d orbitals hold 8.98 electrons, and dxy + dx²−y² − (dxz + dyz)/2 − dz² is 0.00, with z along the axis of Vzz; Pt3's d orbitals hold 9.11 electrons, and dxy + dx²−y² − (dxz + dyz)/2 − dz² is −0.10, with z along the axis of Vzz. These counts move charge from anions to cations, so they compare only between sites with like neighbours, and to about 0.03 electron. A positive imbalance makes Vzz more positive, but uneven p orbitals, which aren't counted, often outweigh it.", "The gradient at Pt1, Pt2 and Pt3 is what is left of large parts that cancel.", "At Y, Mg, Ge1 and Ge2, a coarser mesh of k-points may change the gradient by up to a quarter, or by 0.04 × 10²¹ V/m² where it is small.", "We haven't compared a gradient at Pt1, Pt2 and Pt3 with measurement, so the known error doesn't cover it."]}, "run_times": {"this_property": ["r²SCAN single point with electric field gradients (10 atoms, 2,250 k-points): 3.3 min on 4 vCPUs (Intel Xeon).", "r²SCAN single point with electric field gradients on a coarser k-mesh as a check (10 atoms, 968 k-points): 69 s on 4 vCPUs (Intel Xeon).", "r²SCAN single point (10 atoms, 486 k-points): 41 s on 4 vCPUs (AMD EPYC).", "Together these used 21 vCPU-minutes."]}}